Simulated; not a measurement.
{"material": "amorphous Cu₆₈N₃₂", "nominal_atomic_percent": {"Cu": 68.0, "N": 32.0}, "how_its_cells_were_made": "The learned potential PET-MAD-S 1.6 cooled 6 melts of about 100 atoms (starting temperature 1800 to 2300 K) at 40 to 50 K/ps, with its pressure corrected to DFT's, to 45% of their starting temperature, and then to 300 K in a few ps. VASP, in r²SCAN at one k-point, without spin, then relaxed each glass's atoms and volume at 0 K. Springs keep nitrogen atoms from pairing while a cell is hot, so a real melt might lose that nitrogen as gas. So fast a quench leaves more disorder than a real glass has, and the composition may really crystallise or unmix.", "cell": "Number 6 of 6. One cell's values scatter about the glass's.", "atoms_in_the_cell": {"Cu": 68, "N": 32}, "structure": {"method": "A learned potential's quench, relaxed in r²SCAN by VASP.", "cubic_cell_side_angstrom": 10.893, "positions_angstrom": {"Cu": [[8.84, 7.6, 7.13], [0.88, 0.45, 5.99], [6.88, 2.91, 10.52], [5.02, 4.91, 5.83], [8.72, 1.7, 5.67], [5.58, 1.14, 1.05], [3.25, 3.6, 4.53], [10.24, 6.13, 10.34], [10.49, 5.1, 7.83], [4.96, 4.46, 10.37], [0.99, 7.67, 0.47], [0.89, 9.97, 1.15], [3.67, 7.04, 6.51], [9.3, 9.1, 1.62], [3.12, 8.95, 10.53], [9.69, 1.41, 0.28], [2.65, 6.95, 4.14], [7.54, 10.81, 2.49], [8.72, 4.81, 3.84], [0.91, 0.39, 9.94], [6.27, 7.43, 6.88], [0.82, 3.13, 8.68], [4.65, 0.37, 9.62], [3.95, 8.37, 2.04], [2.58, 1.07, 8.06], [6.12, 2.25, 6.15], [6.72, 6.32, 4.47], [6.45, 8.44, 0.24], [10.4, 0.67, 3.05], [2.55, 5.93, 8.71], [10.1, 8.44, 3.93], [7.51, 8.21, 3.12], [1.58, 9.18, 3.37], [3.82, 6.51, 10.87], [8.16, 4.15, 6.33], [6.97, 1.27, 8.46], [7.82, 5.1, 9.53], [1.66, 5.09, 5.79], [1.65, 5.2, 0.36], [3.33, 9.97, 5.04], [5.08, 10.83, 3.18], [10.09, 9.46, 10.25], [3.02, 3.6, 7.2], [8.42, 2.22, 3.21], [9.87, 9.58, 6.13], [5.7, 9.02, 8.73], [7.66, 10.01, 7.41], [9.23, 3.1, 8.97], [6.95, 5.49, 1.59], [0.69, 8.03, 8.82], [10.38, 6.04, 5.16], [2.83, 9.33, 7.51], [2.62, 1.15, 3.44], [3.62, 5.33, 2.54], [6.39, 3.91, 3.89], [7.44, 10.64, 10.61], [0.75, 5.26, 2.8], [5.3, 8.35, 4.41], [8.53, 7.63, 9.54], [4.68, 3.05, 2.33], [10.25, 0.99, 8.0], [9.48, 6.47, 2.05], [0.33, 2.79, 4.22], [3.73, 1.46, 5.92], [6.77, 10.68, 5.18], [2.96, 3.02, 9.96], [3.05, 1.03, 0.82], [1.01, 7.7, 6.32]], "N": [[8.67, 4.63, 8.0], [3.13, 4.86, 10.17], [3.99, 9.64, 8.99], [8.92, 1.03, 1.89], [2.27, 5.12, 3.9], [6.31, 1.18, 10.2], [7.23, 0.82, 6.67], [10.77, 9.71, 2.72], [4.47, 3.14, 6.0], [10.09, 7.78, 5.7], [1.45, 4.61, 7.64], [4.64, 8.1, 0.38], [6.5, 9.7, 3.64], [3.34, 8.64, 3.76], [7.91, 3.18, 4.74], [2.29, 7.52, 7.69], [10.06, 6.85, 8.59], [0.95, 1.08, 4.18], [5.39, 4.75, 2.53], [4.11, 1.28, 2.33], [0.19, 6.05, 1.13], [8.29, 8.98, 0.02], [5.23, 6.73, 5.53], [10.58, 4.49, 4.21], [6.68, 4.71, 10.87], [10.58, 1.88, 9.61], [7.87, 6.37, 2.97], [7.34, 8.29, 8.09], [9.95, 0.48, 6.28], [2.67, 0.04, 6.48], [1.22, 9.35, 10.25], [2.81, 1.19, 9.89]]}}, "density": {"method": "The volume that VASP's r²SCAN gave after the learned potential's quench.", "known_error": "Against 31 measured amorphous metals it was 3% high on average, and its root-mean-square error in a change was 9%.", "g_per_cm3": 6.13}, "resistivity": {"method": "Calculated by the Kubo–Greenwood formula, in r²SCAN without spin, by our plane-wave PAW DFT code, at 500 eV on a shifted 3×3×3 mesh. The formula's delta function is broadened to a half-width of 0.1 eV at 1/e of its height. The conductivity is averaged over the axes. The structure is VASP's relaxed one, with no thermal motion, so the temperature enters only by the Fermi function. Spin–orbit coupling, localisation beyond the cell, and a real sample's impurities, voids and surfaces are left out.", "known_error": "It narrowly missed our bar on 93 measured amorphous metals with under 40% of Mn, Fe and Co. It was about 10% low on average, and the root-mean-square error of the logarithm was 26% (32% among films), against 53% for one constant. By a split made afterwards, the 71 that are based on transition metals give 21% against 28%, with 83% of clearly different pairs in the right order, where our bar is 85%. All ten that measure over 300 µΩ cm came out at 0.4 to 0.7 of that. Only one of the 93 held nitrogen, and none was a boride or phosphide of an early transition metal.", "cautions": ["Some of these results are doubtful; see the notes after them."], "at_300_k_microohm_cm": 445.0, "at_other_broadenings_microohm_cm": {"0.05 eV": 510.0, "0.2 eV": 430.0, "0.4 eV": 395.0}, "notes_on_the_results": {"cautions": ["In this cell, the program found no broadening at which the conductivity is level at 300 K.", "The ten checked alloys that were calculated at over 200 µΩ cm came out at 0.5 to 1.4 of their measured values, and mostly too low."]}}, "density_of_states": {"method": "Our sums over the same levels, in r²SCAN without spin, by our plane-wave PAW DFT code, each broadened by exp(−x²/s²) with s = 0.15 eV, and counting both spins.", "known_error": "It wasn't checked against measurements. A measured Sommerfeld coefficient is larger than the bare one, by the electrons' coupling to vibrations and spins.", "at_the_fermi_level_per_ev_and_atom": 0.44}, "run_times": ["r²SCAN ground state and Kubo–Greenwood sums in our DFT code (100 atoms): 173 s on 16 vCPUs (AMD EPYC)."]}